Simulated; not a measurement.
{"formula": "V4O5F7", "space_group": "P2_1", "property": "electric field gradients and quadrupole couplings", "method": {"name": "r²SCAN+U (U = 1 eV on V)", "program": "dft", "known_error": "In our tests on 74 crystals, none a known magnet or with a U, 83 quadrupole couplings lay typically 10% from the measured ones, but small ones can be far off, and in four salts with nearly degenerate d orbitals Fe's Mössbauer splittings were mostly 1.6 to 3 times too large."}, "notes": ["The gradients are for atoms at rest. Vzz is the tensor's principal value of largest size. A coupling is the size of eQVzz/h, for the isotope's tabulated quadrupole moment Q (Stone, IAEA, INDC(NDS)-0833, 2021). A site's number counts its element's sites in the structure's order.", "The gradients are those of the magnetic state, whose order, uneven filling of the orbitals or slight distortion can give a site a gradient or an asymmetry that the structure's symmetry forbids. Where it makes a site's atoms differ, the largest is given. An NQR line leaves out the hyperfine field of that order, which would split it.", "The remaining notes are on the crystal's structure and ground state.", "In our tests on five chlorides and bromides, the gap in r²SCAN with a U was up to 1.5 eV too narrow. We have tested no fluoride, whose gap may be several eV too narrow.", "r²SCAN+U can choose the wrong magnetic order, or give one to a crystal that really has none.", "A U can give moments to a compound with one d electron that really has none, as it does the metal SrVO₃, and VO₂, whose ions really pair.", "With a U, an order of the d orbitals can distort a crystal far more than it really does."], "caution": "The crystal's structure or ground state is in some doubt; see the notes after the results.", "values": {"sites": {"V1": {"Vzz_1e21_V_per_m2": 2.51, "asymmetry": 0.64, "Vzz_axis": "towards a neighbouring O", "isotope": "51V", "quadrupole_coupling_size_MHz": 3.15, "highest_NQR_line_MHz": 0.646}, "V2": {"Vzz_1e21_V_per_m2": -2.45, "asymmetry": 0.25, "Vzz_axis": "at 83° to its shortest bond (to O)", "isotope": "51V", "quadrupole_coupling_size_MHz": 3.08, "highest_NQR_line_MHz": 0.655}, "V3": {"Vzz_1e21_V_per_m2": -6.95, "asymmetry": 0.53, "Vzz_axis": "at 22° to its shortest bond (to O)", "isotope": "51V", "quadrupole_coupling_size_MHz": 8.74, "highest_NQR_line_MHz": 1.82}, "V4": {"Vzz_1e21_V_per_m2": 2.95, "asymmetry": 0.79, "Vzz_axis": "towards a neighbouring O", "isotope": "51V", "quadrupole_coupling_size_MHz": 3.71, "highest_NQR_line_MHz": 0.743}, "O1": {"Vzz_1e21_V_per_m2": -0.58, "asymmetry": 0.76, "isotope": "17O", "quadrupole_coupling_size_MHz": 0.361, "highest_NQR_line_MHz": 0.099}, "O2": {"Vzz_1e21_V_per_m2": -2.41, "asymmetry": 0.75, "isotope": "17O", "quadrupole_coupling_size_MHz": 1.49, "highest_NQR_line_MHz": 0.412}, "O3": {"Vzz_1e21_V_per_m2": -1.45, "asymmetry": 0.49, "isotope": "17O", "quadrupole_coupling_size_MHz": 0.9, "highest_NQR_line_MHz": 0.259}, "O4": {"Vzz_1e21_V_per_m2": -5.01, "asymmetry": 0.17, "isotope": "17O", "quadrupole_coupling_size_MHz": 3.1, "highest_NQR_line_MHz": 0.925}, "O5": {"Vzz_1e21_V_per_m2": 1.07, "asymmetry": 0.75, "isotope": "17O", "quadrupole_coupling_size_MHz": 0.661, "highest_NQR_line_MHz": 0.182}, "F1": {"Vzz_1e21_V_per_m2": 12.4, "asymmetry": 0.16}, "F2": {"Vzz_1e21_V_per_m2": 12.4, "asymmetry": 0.13}, "F3": {"Vzz_1e21_V_per_m2": 13.3, "asymmetry": 0.12}, "F4": {"Vzz_1e21_V_per_m2": 12.8, "asymmetry": 0.06}, "F5": {"Vzz_1e21_V_per_m2": 10.7, "asymmetry": 0.26}, "F6": {"Vzz_1e21_V_per_m2": 11.5, "asymmetry": 0.34}, "F7": {"Vzz_1e21_V_per_m2": 10.5, "asymmetry": 0.27}}}, "structure": {"cell": {"a": 8.822, "b": 5.126, "c": 9.162, "beta": 108.38}, "sites": [["V", "2a", 0.1122, 0, 0.1446], ["V", "2a", 0.145, 0.4734, 0.6136], ["V", "2a", 0.3554, 0.9335, 0.8805], ["V", "2a", 0.3763, 0.4504, 0.3626], ["O", "2a", 0.0042, 0.0638, 0.2539], ["O", "2a", 0.2504, 0.9012, 0.9954], ["O", "2a", 0.2514, 0.402, 0.5008], ["O", "2a", 0.2929, 0.6912, 0.7551], ["O", "2a", 0.299, 0.1976, 0.2539], ["F", "2a", 0.0475, 0.286, 0.0021], ["F", "2a", 0.0472, 0.7834, 0.5008], ["F", "2a", 0.2067, 0.1837, 0.7548], ["F", "2a", 0.2081, 0.6846, 0.2437], ["F", "2a", 0.447, 0.7819, 0.4925], ["F", "2a", 0.4556, 0.2853, 0.999], ["F", "2a", 0.491, 0.0781, 0.7513]], "relaxed_in": "r²SCAN+U (U = 1 eV on V)", "starting_structure": "a calculated one from the Materials Project"}, "ground_state": {"method": "r²SCAN+U", "program": "dft", "energy_above_hull_meV_per_atom": 11, "magnetic_order": "antiferromagnetic"}, "notes_on_the_results": {"notes": ["By Löwdin's projections, V1's d orbitals hold 3.11 electrons, and dxy + dx²−y² − (dxz + dyz)/2 − dz² is +0.29, with z along the axis of Vzz; V3's d orbitals hold 3.10 electrons, and dxy + dx²−y² − (dxz + dyz)/2 − dz² is −0.25, with z along the axis of Vzz; V4's d orbitals hold 3.08 electrons, and dxy + dx²−y² − (dxz + dyz)/2 − dz² is +0.34, with z along the axis of Vzz. These counts move charge from anions to cations, so they compare only between sites with like neighbours, and to about 0.03 electron. A positive imbalance makes Vzz more positive, but uneven p orbitals, which aren't counted, often outweigh it.", "The remaining notes are on the crystal's structure and ground state.", "The crystal's relaxation began in space group C2 with 16 atoms in the primitive cell, and didn't keep that symmetry.", "The electrons with a U may settle in several states, and this is the lowest that a search found in this cell."]}, "run_times": {"this_property": ["r²SCAN+U single point with electric field gradients (64 atoms, 48 k-points, spin-polarised): 3.2 min on 16 vCPUs (Intel Xeon).", "r²SCAN+U single point (64 atoms, 48 k-points, spin-polarised): 5.5 min on 16 vCPUs (Intel Xeon).", "Together these used 2.3 vCPU-hours."]}}